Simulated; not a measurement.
{"formula": "Bi3TiSbO9", "space_group": "P2_1", "property": "electronic permittivity and Born charges", "method": {"name": "HSE06 perturbation theory, with the ions held, on the structure from r²SCAN", "program": "dft", "known_error": "In our tests of HSE06 on 19 crystals without moments, the electronic permittivity was typically 2% from the measured one, and at worst 35% too low."}, "notes": ["The indices and the reflectance, at normal incidence, hold well below the gap and above the vibrations, and the polarisability is by Clausius and Mossotti's relation. A single permittivity is a mean over directions, and the single index and the reflectance follow from the mean electronic permittivity. The principal indices are listed lowest first, and the birefringence is their spread.", "Tensors have x along a and y in the plane of a and b, and a Born tensor is that of the atom at its site's listed position, with a row for each direction of the field. An element's sites are numbered in the structure's order.", "The structure's stability wasn't tested in HSE06.", "The values leave out spin–orbit coupling.", "The remaining notes are on the crystal's structure and ground state.", "With spin–orbit coupling a gap in r²SCAN is usually too narrow, so it needn't be nearer the real one than the gap without."], "structure": {"cell": {"a": 5.4, "b": 5.434, "c": 12.973, "beta": 101.4}, "sites": [["Bi", "2a", 0.0239, 0, 0.1008], ["Bi", "2a", 0.2469, 0.9896, 0.492], ["Bi", "2a", 0.4333, 0.008, 0.8992], ["Ti", "2a", 0.1602, 0.4402, 0.3179], ["Sb", "2a", 0.333, 0.4313, 0.6692], ["O", "2a", 0.0296, 0.2045, 0.632], ["O", "2a", 0.0315, 0.4368, 0.1838], ["O", "2a", 0.0887, 0.7047, 0.6287], ["O", "2a", 0.2401, 0.2324, 0.9987], ["O", "2a", 0.2579, 0.7311, 0.9997], ["O", "2a", 0.3252, 0.4037, 0.5105], ["O", "2a", 0.349, 0.4328, 0.8182], ["O", "2a", 0.3604, 0.1274, 0.333], ["O", "2a", 0.4618, 0.6231, 0.3266]], "relaxed_in": "r²SCAN", "starting_structure": "a guess, made by putting other elements into another crystal's structure, and relaxing or resizing it with learned potentials"}, "values": {"electronic_permittivity": 5.27, "refractive_index": 2.29, "principal_refractive_indices": [2.263, 2.298, 2.323], "birefringence": 0.061, "reflectance_below_the_gap": 0.154, "electronic_polarisability_Å3_per_formula_unit": 26.2, "electronic_permittivity_tensor": [[5.39, 0, 0.04], [0, 5.28, 0], [0.04, 0, 5.13]], "born_charges_e": [{"site": "Bi1", "mean": 4.59, "tensor": [[4.92, 0.21, -0.51], [0.36, 4.73, 0.02], [-0.73, 0.37, 4.13]]}, {"site": "Bi2", "mean": 4.92, "tensor": [[5.13, 0.5, 0.12], [0.15, 4.9, -0.07], [0.01, 0.17, 4.72]]}, {"site": "Bi3", "mean": 4.61, "tensor": [[4.77, 0.09, 0.47], [0.2, 4.9, -0.22], [0.77, -0.39, 4.15]]}, {"site": "Ti", "mean": 5.16, "tensor": [[5.19, -0.18, 0.47], [0.24, 5.14, 0.13], [0.27, 0.17, 5.14]]}, {"site": "Sb", "mean": 5.4, "tensor": [[5.73, -0.43, -0.23], [0.13, 5.22, 0.1], [-0.03, -0.22, 5.24]]}, {"site": "O1", "mean": -2.83, "tensor": [[-3.0, -0.66, 0.31], [-0.62, -3.23, 0.63], [0.28, 0.56, -2.24]]}, {"site": "O2", "mean": -2.73, "tensor": [[-2.01, 0.12, -1.09], [0.16, -1.9, -0.29], [-1.1, -0.38, -4.26]]}, {"site": "O3", "mean": -2.74, "tensor": [[-3.07, 0.46, -0.1], [0.49, -2.99, 0.02], [0.07, 0.03, -2.15]]}, {"site": "O4", "mean": -2.83, "tensor": [[-3.0, -0.13, 0.36], [0.17, -3.02, 0.18], [0.13, 0.15, -2.47]]}, {"site": "O5", "mean": -2.83, "tensor": [[-3.0, 0.21, -0.42], [-0.2, -3.0, 0.14], [-0.19, 0.21, -2.47]]}, {"site": "O6", "mean": -2.74, "tensor": [[-2.94, -0.53, -0.01], [-0.7, -2.9, -0.21], [0.02, -0.24, -2.39]]}, {"site": "O7", "mean": -2.54, "tensor": [[-2.42, 0.26, 0.63], [0.32, -2.33, 0.17], [0.65, 0.42, -2.87]]}, {"site": "O8", "mean": -2.69, "tensor": [[-2.79, 0.95, 0.28], [1.11, -2.93, 0.48], [0.3, 0.42, -2.34]]}, {"site": "O9", "mean": -2.76, "tensor": [[-3.5, -1.31, -0.28], [-1.38, -2.59, 0.01], [-0.46, -0.08, -2.18]]}]}, "ground_state": {"method": "r²SCAN", "program": "dft", "energy_above_hull_meV_per_atom": 5, "magnetic_order": "none"}, "notes_on_the_results": {"notes": ["The remaining notes are on the crystal's structure and ground state.", "Without spin–orbit coupling, a wide gap in r²SCAN of an oxide of Bi is typically within about 10% of the measured edge of absorption."]}, "run_times": {"this_property": ["HSE06 single point (28 atoms, 9 k-points): 16 s on 16 vCPUs (AMD EPYC).", "HSE06 DFPT permittivity and Born charges with their ground state (28 atoms, 9 k-points, further k-points of its own for the field's response): 1.9 min on 16 vCPUs (AMD EPYC).", "Together these used 34 vCPU-minutes."]}}